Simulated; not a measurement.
{"material": "amorphous SiO₂/largely crystalline HfO₂ with an oxide layer of 75% Sc and 25% Be", "family": "dipole layers between amorphous silica and largely crystalline hafnia", "design": {"dopant": "Be", "codopant": "Sc", "share": 75}, "added_cations_1e14_per_cm2": {"Be": 1.81, "Sc": 5.44}, "method": "Learned potentials made this structure. NEP89 quenched the two films, and PET-MAD relaxed them, and then, with every mass set to 25 u, melted the middle of the stack at 5000 K, held it at 3200 K for 4.5 ps, cooled it to 1400 K in 9 ps and then to 100 K, and relaxed it. r²SCAN at 500 eV (PAW, Γ point, dipole correction) then relaxed it for up to 12 steps, towards 0.12 eV/Å. Atoms tagged 0 stayed where the potentials put them, and those tagged 2 moved as one body. The undoped stacks' and crystalline oxides' values were calculated beforehand in the DFT code, with the same PAW files. A threshold shift is the vacuum step of a blank, which is the same stack with a layer of HfO₂, less this stack's.", "check_against_measurements": "This method missed its check: for six elements, differences between mean shifts were 0.32 V off, where 0.25 was allowed and predicting no change gives 0.44. That supports a large change's direction, and not its size. The other quantities are unchecked. No measured shift was compared for Be. Measured with Sc alone, in other stacks: −0.05 V for a whole film of its oxide, with fixed charge taken out (Adachi et al., ECS Transactions 11(4), 157, 2007).", "limits": "There is no silicon channel, gate metal or fixed charge, and the layer was put at the interface by hand. The potentials have no explicit long-range electrostatics. PET-MAD's energies favour large dipoles more than r²SCAN's do, so it probably exaggerates differences between layers. The slab's free faces can set its gap. The melt's height is fixed by an assumed volume for each oxide, which the added thickness mostly repeats.", "note": "This is one small glass. Its step scatters from glass to glass by 0.6 to 1.2 V, depending on the layer, so only the mean of many is a prediction. A state's shares are as the DFT code divides it among the atoms, and another division would give other shares.", "zero_of_the_shifts": "The blank only adds HfO₂ to HfO₂, which should shift nothing, yet its vacuum step lies 0.26 ± 0.05 V from that of the stack with no layer, for an unknown cause. So the zero of these shifts is unsure by about that much, and those from the blank were mostly more negative than the measured ones. This layer's mean shift is negative from the blank and positive from the stack with no layer, so the calculation doesn't show which way it moves a threshold.", "threshold_shift_of_all_cells_V": {"mean": -0.103, "standard_error": 0.061, "cells": 128, "mean_from_the_stack_with_no_layer": 0.162}, "r2SCAN": {"vacuum_step_hafnia_less_silica_eV": -1.583, "slab_gap_eV": 3.527, "highest_filled_state_shares": {"Si": 0.01, "O": 0.95, "Hf": 0.03, "Sc": 0.02, "Be": 0.0}, "lowest_empty_state_shares": {"Si": 0.0, "O": 0.44, "Hf": 0.56, "Sc": 0.01, "Be": 0.0}, "threshold_shift_V": 0.422, "largest_force_left_eV_per_angstrom": 0.112, "dopants": {"Be": {"effective_coordination_number": 2.98, "oxygen_bond_angstrom": 1.523, "share_of_its_oxygens_on_Si": 0.33, "share_of_its_oxygens_on_Hf": 0.67}, "Sc": {"effective_coordination_number": 4.8, "oxygen_bond_angstrom": 2.073, "share_of_its_oxygens_on_Si": 0.3, "share_of_its_oxygens_on_Hf": 0.78}}, "Si_O_Si_bridges": 42, "oxygens_on_one_Si": 12, "O_O_bonds": 0}, "structure_from_the_learned_potentials": {"cell_angstrom": [10.5, 10.5, 29.0], "elements": "Si Si O O Si O Si O Si Si O O O O O O Si O O Si O O Si O O O O O Si O O O O Si O O Si Si O O Si O Si Si O O Si Si O O O O O O Si O O O O O O O Si O O Si O Si Si O O Si O O O O O O Hf O Hf O O O Hf O O O O O O O Hf O O Hf O O O Hf O Hf Hf Hf Hf O Hf O Hf Hf O Hf O O O O O Hf O O Hf Hf O O Hf Hf O O O O O O O O O Hf Hf O O O Hf O Hf Hf Sc Be O O O O O O O O Sc Sc Sc Be O Sc O O Sc", "tags": "0101000011100001110111100100111111100110000111000101011000111001111011102221111221112111112212221111212212212112212121122121211112111222112111121111111111111111111", "positions_angstrom": [[4.026, 0.804, 6.305], [9.203, 3.937, 13.836], [7.85, 9.579, 5.458], [6.873, 7.262, 10.256], [6.425, 9.243, 6.216], [7.815, 1.216, 8.672], [9.622, 6.257, 6.134], [5.628, 2.714, 8.952], [3.56, 8.705, 10.054], [2.568, 2.477, 11.005], [2.347, 5.492, 12.094], [0.784, 2.546, 5.614], [5.471, 4.987, 5.665], [0.204, 5.222, 5.433], [9.85, 6.064, 7.752], [4.586, 7.769, 9.098], [7.028, 2.267, 9.599], [2.349, 9.608, 9.39], [6.724, 6.075, 7.726], [5.879, 6.666, 9.125], [10.358, 4.288, 9.85], [1.483, 3.06, 12.007], [9.338, 3.33, 10.689], [9.876, 7.841, 5.787], [8.093, 5.905, 5.624], [4.402, 9.664, 11.072], [2.8, 4.302, 5.553], [1.184, 4.244, 7.626], [6.759, 7.102, 11.896], [6.954, 1.474, 11.037], [1.5, 6.197, 9.464], [3.51, 3.617, 10.319], [7.675, 3.957, 14.515], [4.639, 3.983, 9.248], [5.362, 5.291, 9.802], [3.598, 0.368, 7.838], [8.024, 10.09, 8.582], [1.677, 6.54, 11.052], [8.207, 6.538, 12.375], [4.524, 2.376, 6.148], [1.084, 0.961, 5.917], [5.212, 10.276, 5.832], [9.383, 9.387, 6.028], [9.92, 8.9, 15.163], [9.603, 3.539, 18.663], [9.546, 1.686, 10.782], [1.238, 4.073, 6.014], [2.177, 0.593, 8.627], [4.113, 4.438, 7.806], [6.58, 8.499, 12.676], [6.049, 7.687, 5.818], [2.758, 7.724, 11.076], [2.629, 0.649, 5.436], [8.338, 9.823, 10.164], [8.377, 0.596, 11.233], [6.734, 9.429, 7.818], [9.28, 9.691, 7.634], [1.032, 0.646, 7.504], [7.95, 3.566, 9.842], [1.93, 1.721, 9.714], [0.207, 6.828, 11.658], [10.432, 10.447, 5.335], [4.257, 4.004, 6.248], [9.314, 8.365, 18.266], [9.037, 3.731, 12.23], [9.698, 6.702, 12.919], [9.961, 8.037, 13.791], [0.467, 5.274, 8.646], [4.064, 0.072, 12.396], [10.085, 2.864, 14.614], [4.683, 5.385, 16.792], [6.55, 6.152, 6.131], [5.57, 9.805, 22.853], [8.036, 8.386, 21.51], [3.021, 9.928, 22.966], [4.453, 2.168, 15.448], [8.185, 5.537, 17.276], [0.086, 1.075, 20.837], [3.266, 3.823, 15.913], [0.044, 9.956, 23.009], [9.872, 1.382, 22.656], [3.027, 8.156, 17.287], [0.343, 8.298, 21.008], [6.252, 3.921, 18.034], [9.639, 4.719, 22.523], [2.764, 0.104, 16.408], [0.373, 0.625, 18.024], [7.058, 1.246, 14.923], [8.857, 1.584, 17.003], [0.353, 4.782, 20.887], [3.132, 6.586, 22.894], [8.06, 4.534, 21.339], [5.813, 1.821, 19.047], [0.636, 3.045, 22.803], [8.505, 6.411, 22.984], [6.792, 9.99, 21.283], [5.756, 8.23, 17.921], [5.43, 0.54, 13.194], [5.503, 4.879, 20.8], [6.6, 4.929, 15.99], [5.6, 1.329, 21.047], [4.01, 8.568, 19.018], [4.275, 8.268, 22.404], [1.965, 3.041, 21.277], [7.019, 9.833, 13.991], [2.788, 8.295, 20.99], [1.677, 9.991, 21.36], [3.924, 6.638, 19.434], [4.327, 1.082, 22.657], [2.329, 1.212, 18.277], [2.563, 4.702, 17.722], [9.697, 8.061, 22.561], [0.445, 6.471, 22.865], [5.362, 8.591, 20.67], [2.866, 4.833, 21.049], [4.05, 2.766, 18.886], [5.853, 1.772, 23.665], [4.321, 4.859, 18.78], [0.501, 8.144, 16.182], [8.723, 2.991, 23.365], [7.001, 6.36, 21.466], [7.909, 4.48, 19.076], [8.111, 0.901, 21.935], [1.535, 2.786, 19.364], [4.395, 4.969, 22.558], [7.644, 7.531, 17.624], [9.962, 5.407, 13.887], [7.546, 2.606, 19.833], [1.873, 2.459, 16.628], [3.552, 3.046, 22.727], [7.581, 0.133, 19.431], [1.086, 6.612, 19.119], [5.09, 4.381, 14.543], [5.624, 6.798, 22.84], [2.805, 1.177, 21.135], [1.759, 6.495, 21.296], [9.179, 1.352, 18.996], [2.037, 9.747, 19.247], [6.084, 4.324, 23.345], [4.352, 0.232, 18.458], [4.746, 0.382, 16.326], [7.419, 6.485, 19.481], [0.779, 8.332, 18.201], [6.913, 2.839, 22.425], [5.866, 2.475, 13.95], [1.799, 4.243, 12.886], [5.398, 9.324, 15.368], [3.43, 7.333, 14.641], [3.576, 1.522, 11.83], [8.357, 9.088, 15.578], [8.414, 0.098, 12.743], [2.428, 4.401, 14.298], [6.344, 1.217, 17.265], [6.648, 6.855, 15.794], [4.686, 7.488, 16.178], [0.838, 4.575, 18.736], [0.146, 1.538, 15.926], [7.546, 1.352, 16.349], [0.297, 10.256, 14.944], [3.942, 5.867, 13.399], [5.543, 6.171, 12.374], [3.03, 9.947, 13.459], [2.29, 9.116, 15.065]]}, "structure_after_r2SCAN": {"cell_angstrom": [10.5, 10.5, 29.0], "elements": "Si Si O O Si O Si O Si Si O O O O O O Si O O Si O O Si O O O O O Si O O O O Si O O Si Si O O Si O Si Si O O Si Si O O O O O O Si O O O O O O O Si O O Si O Si Si O O Si O O O O O O Hf O Hf O O O Hf O O O O O O O Hf O O Hf O O O Hf O Hf Hf Hf Hf O Hf O Hf Hf O Hf O O O O O Hf O O Hf Hf O O Hf Hf O O O O O O O O O Hf Hf O O O Hf O Hf Hf Sc Be O O O O O O O O Sc Sc Sc Be O Sc O O Sc", "tags": "0101000011100001110111100100111111100110000111000101011000111001111011102221111221112111112212221111212212212112212121122121211112111222112111121111111111111111111", "positions_angstrom": [[4.026, 0.804, 6.305], [9.444, 3.935, 13.668], [7.85, 9.579, 5.458], [6.998, 7.293, 10.125], [6.425, 9.243, 6.216], [7.815, 1.216, 8.672], [9.622, 6.257, 6.134], [5.628, 2.714, 8.952], [3.654, 8.752, 9.965], [2.658, 2.498, 10.995], [2.365, 5.551, 11.982], [0.784, 2.546, 5.614], [5.471, 4.987, 5.665], [0.204, 5.222, 5.433], [9.85, 6.064, 7.752], [4.656, 7.801, 9.01], [7.054, 2.299, 9.57], [2.364, 9.604, 9.38], [6.724, 6.075, 7.726], [5.92, 6.687, 9.084], [10.415, 4.342, 9.869], [1.593, 3.075, 12.015], [9.385, 3.325, 10.578], [9.876, 7.841, 5.787], [8.093, 5.905, 5.624], [4.547, 9.742, 10.908], [2.8, 4.302, 5.553], [1.184, 4.244, 7.626], [6.943, 7.177, 11.758], [7.101, 1.566, 11.05], [1.561, 6.224, 9.36], [3.543, 3.676, 10.312], [7.956, 3.982, 14.388], [4.669, 4.014, 9.237], [5.393, 5.325, 9.786], [3.598, 0.368, 7.838], [8.024, 10.09, 8.582], [1.772, 6.617, 10.924], [8.355, 6.528, 12.251], [4.524, 2.376, 6.148], [1.084, 0.961, 5.917], [5.212, 10.276, 5.832], [9.383, 9.387, 6.028], [10.213, 8.95, 15.022], [9.99, 3.687, 18.334], [9.67, 1.704, 10.6], [1.238, 4.073, 6.014], [2.177, 0.593, 8.627], [4.113, 4.438, 7.806], [6.85, 8.601, 12.488], [6.049, 7.687, 5.818], [2.927, 7.731, 11.0], [2.629, 0.649, 5.436], [8.38, 9.835, 10.146], [8.526, 0.642, 11.147], [6.734, 9.429, 7.818], [9.28, 9.691, 7.634], [1.032, 0.646, 7.504], [8.004, 3.592, 9.732], [2.002, 1.72, 9.727], [0.312, 7.022, 11.48], [10.432, 10.447, 5.335], [4.257, 4.004, 6.248], [9.692, 8.49, 18.067], [9.081, 3.649, 12.124], [9.857, 6.743, 12.747], [10.08, 8.015, 13.714], [0.467, 5.274, 8.646], [4.282, 0.133, 12.26], [10.385, 2.916, 14.431], [5.041, 5.528, 16.55], [6.55, 6.152, 6.131], [6.04, 9.96, 22.563], [8.506, 8.541, 21.22], [3.49, 10.084, 22.676], [4.768, 2.279, 15.205], [8.532, 5.7, 16.972], [0.539, 1.219, 20.557], [3.626, 3.95, 15.692], [0.513, 10.111, 22.719], [10.342, 1.537, 22.366], [3.412, 8.317, 17.035], [0.8, 8.447, 20.708], [6.624, 4.077, 17.787], [10.108, 4.874, 22.233], [3.096, 0.249, 16.18], [0.767, 0.746, 17.764], [7.348, 1.326, 14.666], [9.223, 1.66, 16.724], [0.817, 4.932, 20.605], [3.601, 6.741, 22.604], [8.53, 4.689, 21.049], [6.224, 1.993, 18.769], [1.105, 3.2, 22.512], [8.974, 6.566, 22.694], [7.261, 10.145, 20.993], [6.15, 8.346, 17.649], [5.664, 0.568, 13.044], [5.968, 5.014, 20.516], [6.91, 5.073, 15.741], [6.069, 1.485, 20.757], [4.437, 8.713, 18.744], [4.745, 8.423, 22.114], [2.434, 3.196, 20.987], [7.285, 9.879, 13.842], [3.257, 8.45, 20.7], [2.146, 10.147, 21.07], [4.344, 6.786, 19.192], [4.796, 1.237, 22.367], [2.724, 1.359, 18.033], [2.966, 4.831, 17.507], [10.167, 8.216, 22.271], [0.914, 6.626, 22.575], [5.813, 8.767, 20.379], [3.335, 4.988, 20.759], [4.436, 2.914, 18.693], [6.322, 1.927, 23.375], [4.719, 5.0, 18.548], [0.839, 8.219, 16.005], [9.192, 3.146, 23.075], [7.471, 6.515, 21.176], [8.306, 4.647, 18.777], [8.58, 1.056, 21.645], [1.904, 2.928, 19.104], [4.864, 5.124, 22.268], [8.036, 7.708, 17.293], [10.249, 5.384, 13.588], [7.966, 2.772, 19.549], [2.234, 2.603, 16.409], [4.021, 3.201, 22.437], [7.98, 0.306, 19.132], [1.508, 6.75, 18.86], [5.361, 4.484, 14.297], [6.093, 6.953, 22.55], [3.275, 1.332, 20.845], [2.228, 6.651, 21.006], [9.586, 1.52, 18.704], [2.449, 9.906, 18.996], [6.553, 4.48, 23.054], [4.744, 0.388, 18.192], [5.083, 0.517, 16.081], [7.863, 6.642, 19.204], [1.141, 8.485, 18.023], [7.382, 2.994, 22.135], [6.145, 2.561, 13.692], [1.88, 4.321, 12.822], [5.681, 9.416, 15.166], [3.687, 7.39, 14.457], [3.761, 1.599, 11.772], [8.66, 9.146, 15.522], [8.704, 0.153, 12.645], [2.658, 4.506, 14.158], [6.702, 1.389, 16.982], [6.979, 6.986, 15.469], [5.027, 7.576, 15.917], [1.23, 4.71, 18.453], [0.547, 1.591, 15.699], [7.901, 1.484, 16.066], [0.576, 10.29, 14.733], [4.067, 5.941, 13.172], [5.694, 6.313, 12.238], [3.269, 9.97, 13.304], [2.603, 9.164, 14.942]]}, "run_times": ["melt and quench of 2 cells with the learned potential PET-MAD, 64 runs (163 atoms): 2,626 to 5,977 s each on 4 vCPUs (AMD EPYC, Intel Xeon).", "r²SCAN relaxation, 128 runs (163 atoms): 97 to 1,027 s each on 16 vCPUs (AMD EPYC, Intel Xeon).", "HSE06 single point, 4 runs (163 atoms): 608 to 987 s each on 16 vCPUs (AMD EPYC, Intel Xeon)."]}